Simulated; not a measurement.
{"formula": "La2Zn2Sn", "space_group": "Cmmm", "property": "electric field gradients and quadrupole couplings", "method": {"name": "r²SCAN", "program": "dft", "known_error": "In our tests on 74 crystals, 83 quadrupole couplings of various elements lay typically 10% from the measured ones, and within 25% four times in five, though small ones can be far off."}, "notes": ["The gradients are for atoms at rest. Vzz is the tensor's principal value of largest size. A coupling is the size of eQVzz/h, for the isotope's tabulated quadrupole moment Q (Stone, IAEA, INDC(NDS)-0833, 2021).", "Spin–orbit coupling is left out, which can move the gradients at and beside Sn. In our tests it moved some heavy elements' by next to nothing, and Bi's in Bi₂Se₃ by over half."], "caution": "Some of these results are doubtful; see the notes after them.", "values": {"sites": {"La": {"Vzz_1e21_V_per_m2": 15.5, "asymmetry": 0.08, "Vzz_axis": "along b (towards a neighbouring La)", "isotope": "139La", "quadrupole_coupling_size_MHz": 77.2, "highest_NQR_line_MHz": 16.5}, "Zn": {"Vzz_1e21_V_per_m2": -3.75, "asymmetry": 0.81, "isotope": "67Zn", "quadrupole_coupling_size_MHz": 11.1, "highest_NQR_line_MHz": 3.02}, "Sn": {"Vzz_1e21_V_per_m2": 5.73, "asymmetry": 0.1}}}, "structure": {"cell": {"a": 4.433, "b": 13.51, "c": 4.286}, "sites": [["La", "4i", 0, 0.1168, 0], ["Zn", "4j", 0, 0.2944, 0.5], ["Sn", "2c", 0.5, 0, 0.5]], "relaxed_in": "r²SCAN", "starting_structure": "a calculated one from the Alexandria database"}, "ground_state": {"method": "r²SCAN", "program": "dft", "energy_above_hull_meV_per_atom": 46, "magnetic_order": "none"}, "notes_on_the_results": {"notes": ["At Zn and Sn, a coarser mesh of k-points may change the gradient by up to a quarter, or by 0.04 × 10²¹ V/m² where it is small.", "Where the asymmetry is near 1, Vzz's sign and axis say little."]}, "run_times": {"this_property": ["r²SCAN single point with electric field gradients (5 atoms, 3,200 k-points): 19 s on 16 vCPUs (AMD EPYC).", "r²SCAN single point with electric field gradients (5 atoms, 1,536 k-points): 31 s on 4 vCPUs (AMD EPYC).", "Together these used 7.1 vCPU-minutes."]}}